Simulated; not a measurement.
{"formula": "LiBiMnBr6", "space_group": "P-31c", "property": "relaxed structure and formation energy", "method": {"name": "r²SCAN+U+rVV10 (U = 1.7 eV on Mn)", "program": "dft", "known_error": "On oxides and halides with a U in our tests, it missed measured formation enthalpies by 0.03 eV per atom and volumes by 2% on average. Its competing phases and elements may have used any of our builds. Put on one zero, their energies agreed within 0.13 meV per atom in nine of ten, but about one magnetic run in fifty ended in another state."}, "notes": ["The values with spin–orbit coupling rest on a further run, with no atom moved and the spins started along c. All the others leave it out. In our tests on four compounds of Pb, formation energies lay 0.12 eV per atom below measured enthalpies on average without the coupling, and 0.03 below with it.", "The hull is built from a list of measured and predicted phases of these elements, in the same method. Most of those were relaxed by a learned potential and then loosely by DFT, which in a few left the potential's cell as it was.", "The energies of the metals with a U, and of O₂, F₂ and Cl₂, each have a shift that is fitted to measured formation enthalpies.", "Our list of phases has no other structure of this formula, so none was compared.", "In our tests on five chlorides and bromides, the gap in r²SCAN with a U was up to 1.5 eV too narrow.", "With spin–orbit coupling a gap in r²SCAN+U+rVV10 is usually too narrow, so it needn't be nearer the real one than the gap without.", "r²SCAN+U+rVV10 can choose the wrong magnetic order, or give one to a crystal that really has none."], "structure": {"cell": {"a": 6.904, "c": 12.413}, "sites": [["Li", "2b", 0, 0, 0], ["Bi", "2c", "1/3", "2/3", 0.25], ["Mn", "2d", "2/3", "1/3", 0.25], ["Br", "12i", 0.0196, 0.3471, 0.623]], "relaxed_in": "r²SCAN+U+rVV10 (U = 1.7 eV on Mn)", "before_relaxation": {"source": "a guess, made by putting other elements into a known structure and scaling its cell", "space_group": "P-31c", "cell": {"a": 6.796, "c": 13.5}, "sites": [["Li", "2b", 0, 0, 0], ["Bi", "2c", "1/3", "2/3", 0.25], ["Mn", "2d", "2/3", "1/3", 0.25], ["Br", "12i", 0.0203, 0.3817, 0.6413]]}}, "values": {"formation_energy_eV_per_atom": -1.146, "energy_above_hull_meV_per_atom": 21, "band_gap_eV": 3.57, "gap_is_direct": false, "least_direct_gap_eV": 3.63, "density_g_per_cm3": 4.86, "volume_Å3_per_atom": 28.47, "magnetic_order": "antiferromagnetic", "kind_of_order_is_decided_in_this_method": true, "net_moment_μB_per_formula_unit": 0.0, "formation_energy_with_spin_orbit_eV_per_atom": -1.102, "band_gap_with_spin_orbit_eV": 2.6, "dimensions_of_bonding": 3, "is_polar": false, "nearest_neighbours_Å": {"Mn–Br": 2.7, "Li–Br": 2.79, "Bi–Br": 2.86}, "neighbours": {"Li": "6 Br at 2.79 Å [LiBr₆ octahedron]", "Bi": "6 Br at 2.86 Å [BiBr₆ octahedron, angles 85 to 93°]", "Mn": "6 Br at 2.70 Å [MnBr₆ octahedron]", "Br": "1 Mn at 2.70 Å, 1 Li at 2.79 Å and 1 Bi at 2.86 Å"}, "shortest_distances_of_other_pairs_Å": {"Bi–Mn": 3.99}, "lowest_mixture_of_other_formulas": [{"formula": "BiBr3", "space_group": "C2/m", "share_of_atoms": 0.444, "formation_energy_eV_per_atom": -0.814, "structure_is_from": "the Materials Project"}, {"formula": "Li2MnBr4", "space_group": "Cmmm", "share_of_atoms": 0.389, "formation_energy_eV_per_atom": -1.532, "structure_is_from": "the Materials Project"}, {"formula": "MnBr2", "space_group": "P-3m1", "share_of_atoms": 0.167, "formation_energy_eV_per_atom": -1.259, "structure_is_from": "the Materials Project"}], "energy_above_that_mixture_meV_per_atom": 21}, "notes_on_the_results": {"notes": ["DFT reaches this structure both by itself and after a learned potential has taken the relaxation's first steps. No distortion of lower symmetry was looked for, except any that an order of spins or orbitals brings, so the crystal may be unstable against one.", "The lowest orders that were compared lie within 1 meV per magnetic atom of each other, so in this method the crystal would order only below about 10 K, if at all, unless other pairs of spins couple more strongly.", "Through its 6 Br, Li shares corners with 6 Bi and 6 Mn. Through its 6 Br, Bi shares edges with 3 Mn, and corners with 6 Li. Through its 6 Br, Mn shares edges with 3 Bi, and corners with 6 Li.", "The formation energy is relative to bcc Li, rhombohedral Bi, Mn's fitted energy and solid Br₂.", "Occupations of the d shells' natural orbitals, out of 1 for each spin, with U = 1.7 eV on Mn: Mn, majority 1.00 × 5 and minority 0.10 × 2, 0.02 × 3.", "The band gap is indirect, from a point near k = (0.34, 0, 0) to A. The least direct gap lies at Γ. Here k is in the reciprocal axes of the conventional cell."]}, "run_times": {"relaxation_and_ground_state": ["The learned potential PET-OMat, first guess at the structure, which DFT may not use (18 atoms): 6 s on 4 vCPUs (AMD EPYC).", "r²SCAN+U+rVV10 single point, 4 runs (18 atoms, 32 k-points, spin-polarised): from 18 s (light settings) to 55 s on 4 vCPUs (Intel Xeon), summing to 2.6 min.", "r²SCAN+U+rVV10 single point, 13 runs (spin-polarised): from 5 s (18 atoms, 100 k-points, light settings) to 46 s (36 atoms, 54 k-points, light settings) on 16 vCPUs, summing to 4.3 min.", "r²SCAN+U+rVV10 relaxation, 5 runs (18 atoms, spin-polarised): from 6 s (32 k-points, 2 steps) to 34 s (32 k-points, 8 steps) on 16 vCPUs, summing to 84 s.", "r²SCAN+U+rVV10 single point with band energies, 3 runs (18 atoms, spin-polarised): from 18 s (18 k-points, bands at 10 k-points) to 30 s (75 k-points, bands at 18 k-points) on 16 vCPUs (Intel Xeon), summing to 72 s.", "r²SCAN+U+rVV10+SOC single point with band energies, 2 runs (18 atoms, 18 k-points): 12 s (bands at 10 k-points) and 48 s (with a search for the band edges over many further k-points) on 16 vCPUs.", "Together these used 2.3 vCPU-hours."]}}